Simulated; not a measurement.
{"formula": "Na3NiH5", "space_group": "Cmcm", "property": "large polarons", "method": {"name": "r²SCAN, by Fröhlich's model and Feynman's solution of it, from the band masses, the Born charges and the vibrations at Γ", "program": "dft", "known_error": "In our tests on six simple semiconductors and halides, the electrons' coupling lay within 20% of the value that follows from measurements in five (listed by Devreese, arXiv:cond-mat/0004497) and was half of it in CuCl (whose measured phonon we took from memory), and holes, edges of d or f bands and compounds of Pb, Bi or Po weren't tested."}, "notes": ["Masses are in electron masses, at the polar phonons' energy from each band edge, and α is the Fröhlich coupling. The model leaves out short-range forces, which can trap a carrier whatever its α.", "Here k is in the reciprocal vectors of the cell that is given."], "caution": "Some of these results are doubtful; see the notes after them.", "structure": {"cell": {"a": 7.536, "b": 6.89, "c": 7.402}, "sites": [["Na", "4c", 0, 0.1723, 0.25], ["Na", "8e", 0.2919, 0, 0], ["Ni", "4c", 0, 0.7472, 0.25], ["H", "4c", 0, 0.5069, 0.25], ["H", "8f", 0, 0.2048, 0.5494], ["H", "8g", 0.2002, 0.7722, 0.25]], "relaxed_in": "r²SCAN", "starting_structure": "a calculated one from the Open Quantum Materials Database"}, "values": {"electron_frohlich_coupling": 1.74, "electron_polaron_binding_meV": 73, "electron_polaron_mass_m_e": 0.79, "hole_frohlich_coupling": 4.06, "hole_polaron_binding_meV": 176, "hole_polaron_mass_m_e": 8.0, "mean_longitudinal_polar_phonon_meV": 41}, "ground_state": {"method": "r²SCAN", "program": "dft", "energy_above_hull_meV_per_atom": 9, "magnetic_order": "none"}, "notes_on_the_results": {"notes": ["ε∞ is 4.97 and ε₀ is 11.5, and 1/ε∞ − 1/ε₀, as a mean over directions, is 0.115. The longitudinal polar modes that screen most lie between 24 and 210 meV. One mean stands for them only roughly.", "Electrons, at the zone-boundary point k = (1, 0, 0): the conductivity mass is 0.57, and α uses ⟨√m⟩² = 0.58. Summed over the polar modes, α is 1.74, and with a mean phonon of 41 meV the length √(ħ/2mω) is 12.7 Å. The polaron is bound by 72.7 meV, and its mass is 0.79.", "Holes, at Γ: the conductivity mass is 3.1, and α uses ⟨√m⟩² = 3.2. Summed over the polar modes, α is 4.06, and with a mean phonon of 41 meV the length √(ħ/2mω) is 5.4 Å. The polaron is bound by 176 meV, and its mass is 8.0. So heavy a carrier, with so short a length, may really be a small polaron, which this model doesn't describe.", "With so narrow a calculated gap, ε∞ and a light band's mass can be far off, and the polarons' values with them.", "The remaining notes are on the crystal's structure and ground state.", "At its size, the gap in r²SCAN is typically 20 to 40% too narrow, by our tests, and can be under half the real one."]}, "run_times": {"this_property": ["r²SCAN DFPT Γ-point phonons, permittivity and Born charges with their ground state (18 atoms, 108 k-points, further k-points of its own for the field's response): 34 s on 16 vCPUs (AMD EPYC).", "r²SCAN single point with band energies, 2 runs (18 atoms, 108 k-points, bands at 56 k-points): 6 to 7 s each on 16 vCPUs (AMD EPYC).", "Together these used 13 vCPU-minutes."]}}